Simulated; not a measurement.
{"formula": "Nd3WO6(BO3)", "space_group": "P6_3", "property": "elastic stiffness", "method": {"name": "r²SCAN, from the stresses under strains of about 1% with the atoms relaxed, at 0 K", "program": "our DFT code", "known_error": "In our tests of r²SCAN on semiconductors and insulators without moments, the bulk modulus was typically 6% from the measured one (167 crystals), and the shear modulus 4%, mostly too high (57)."}, "notes": ["The constants are the independent ones, in Voigt's notation, with x along a and y in the plane of a and b.", "The first three moduli are a polycrystal's, as Hill's means of Reuss's and Voigt's bounds, and they give the sound speeds and the Debye temperature. The hydrostatic bulk modulus is a single crystal's, in the limit of zero pressure. The minimum conductivity is Cahill's estimate of what vibrations alone would carry in the same solid fully disordered, at high temperature, and isn't the crystal's.", "An elastically stable crystal can still have unstable vibrations.", "With 4f held in the core, any softening from those electrons' order or their response to a strain is left out. In our tests on 19 such crystals of trivalent lanthanides, eight of them elements, the bulk modulus was typically 4% from the measured one.", "The values leave out spin–orbit coupling.", "The remaining notes are on the crystal's structure and ground state.", "Nd is calculated as trivalent, with its 4f electrons held in the core, so their moment and levels are left out. Its PAW file is pslibrary's, regenerated with an added f projector that was set by agreement with VASP.", "The gap in r²SCAN is usually too narrow, but the 4f levels that are left out, above all Pr's and Tb's, can really lie inside a wide gap, and make the real one narrower still.", "The ground state's values with spin–orbit coupling are our DFT code's without it, plus the changes that VASP finds in r²SCAN, since our DFT code can't add it with our PAW files that hold 4f electrons in the core."], "structure": {"cell": {"a": 8.709, "c": 5.532}, "sites": [["Nd", "6c", 0.0841, 0.3589, 0], ["W", "2b", "1/3", "2/3", 0.4588], ["B", "2a", 0, 0, 0.3425], ["O", "6c", 0.046, 0.1755, 0.3505], ["O", "6c", 0.1389, 0.621, 0.2329], ["O", "6c", 0.2003, 0.7288, 0.6615]], "relaxed_in": "r²SCAN", "starting_structure": "a calculated one from the Materials Project"}, "values": {"bulk_modulus_GPa": 134, "shear_modulus_GPa": 60.2, "young_modulus_GPa": 157, "poisson_ratio": 0.3, "elastically_stable": true, "elastic_constants_GPa": {"C11": 221, "C12": 96.4, "C13": 89.1, "C33": 212, "C44": 56.4}, "density_g_per_cm3": 7.05, "hydrostatic_bulk_modulus_GPa": 134, "bulk_modulus_bounds_GPa": [134, 134], "shear_modulus_bounds_GPa": [60.0, 60.3], "universal_anisotropy_index": 0.02, "bulk_over_shear_modulus": 2.22, "young_moduli_along_x_y_z_GPa": [164, 164, 162], "linear_compressibilities_along_x_y_z_per_TPa": [2.39, 2.39, 2.7], "longitudinal_sound_speed_km_per_s": 5.51, "transverse_sound_speed_km_per_s": 2.92, "mean_sound_speed_km_per_s": 3.26, "debye_temperature_K": 414, "minimum_lattice_thermal_conductivity_W_per_m_K": 1.1}, "ground_state": {"method": "r²SCAN", "program": "our DFT code", "energy_above_hull_meV_per_atom": 0, "magnetic_order_without_4f_moments": "none"}, "run_times": {"this_property": ["Our DFT code, r²SCAN relaxation in a fixed cell for the elastic constants, 5 runs (28 atoms, 96 k-points): from 20 s (1 step) to 2.1 min (6 steps) on 16 vCPUs, summing to 5.7 min."]}}